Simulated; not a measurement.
{"title": "Br₂ breaking its Br–Br bond, on bare zinc-blende ZnS(110)", "sort": "an etchant's dissociation", "process": "chemical etching, by neutral molecules or atoms in a vacuum, with no ions, light or solvent", "equation": "the surface + Br₂(g) → Br (on 1 S) + Br (on 2 Zn)", "notation": "A star marks an atom that is bound to the rest of the solid, a dot a dangling bond, and (g) one molecule or atom in the gas.", "surface": "bare zinc-blende ZnS(110).", "molecules": ["Br₂, bromine"], "series": [{"series": "A molecule breaks one of its bonds on a bare surface (the surface: bare zinc-blende ZnS(110))", "what_changes": "the etchant", "here": "Br₂"}, {"series": "A molecule breaks one of its bonds on a bare surface (the etchant: Br₂)", "what_changes": "the surface and its site", "here": "bare zinc-blende ZnS(110)"}], "method": {"slab": "The slab was cut from the bulk crystal, with 5 atomic layers and a bare, relaxed back. The lowest 2 are held. For this record DFT relaxed all but the 24 held atoms of the slab's 60 (Zn₃₀S₃₀), in a periodic cell of 11.39 by 10.74 Å at 90° (1.22 nm²) that is 25 Å high.", "dft": "Plane-wave PAW DFT, with a cutoff of 510 eV (around which the plane waves fade out), a 2×2 mesh of k-points shifted from Γ by 0.5 and 0.5 of a step, Gaussian smearing of 0.01 eV and a dipole correction. Each gas is one molecule in a box, at the same cutoff. Structures were converged on r²SCAN+rVV10's own forces, to 0.03 eV/Å unless a doubt says otherwise, by our optimiser, in which a learned potential only chooses the next point. Each energy is then a single point with a search for lower electronic states, magnetic ones included. The values in HSE06-D3(BJ), rev-vdW-DF2, RPBE and ωB97M-V are such single points on r²SCAN+rVV10's structures, and not those methods' own minima or saddles. RPBE has no dispersion term, so can put a state that dispersion binds, as it does a large adsorbed molecule, far too high.", "search": "Paths were searched with the potential PET-MAD (PET-MAD-S 1.6, learned from r²SCAN without spin), with D3(BJ) added. From 4 choices of reacting atoms it relaxed 94 poses with the bonds half made, tried to climb from 16 of them to saddles, and drove the bonds from 10 other starts, and found 11 paths, repeats included. The choices were of these sorts: with only Br drawn to Zn; with Br drawn to Zn and Br to S; with Br drawn to Zn and Br to Zn. 5 of the lowest paths were then tried in DFT. The record gives one that runs downhill from the gas if there is one, and otherwise the lowest, preferring those without side reactions. Each saddle has a negative curvature in DFT, and was followed down on both sides. A lower path, or another reaction altogether, may exist. Any barrier between the gas and the path's start wasn't searched for in DFT. Beside those counts, a second search from 40 new starts, with another learned potential, offered DFT two further paths. The lowest product was sought from poses of the whole gas, and then by 432 relaxations in another learned potential, with the fragments set down at random sites or as in like cases' products. DFT relaxed 2 of the forms that those searches gave. The times that are listed leave out those searches' runs on the potentials.", "zero_point_terms": "They are harmonic, from the vibrations of 10 atoms at and around the reacting bonds, with all the others held.", "warnings": "The optimiser's points go through the program's interface for dynamics, which can warn of a trajectory's energy whenever the search jumps to an unrelated structure. A real change of electronic state at a given structure shows against its single point, and is then listed as a doubt."}, "known_errors": ["This sort of step hasn't been checked against measurements. Where 17 saddles from the same search were set against experiments, mostly for small molecules on silicon and metals, r²SCAN+rVV10's energy from the gas was off by 0.38 eV on average (70% of their mean size), and too low in 16.", "In a random 44 steps with a whole barrier, a harder search from another seed moved that by a mean 0.04 eV (3%), and lowered no highest saddle by over 0.05 eV, but in two it found only a barrier 0.3 or 0.5 eV (5 or 48%) higher. Of eight with a partial or stray path, it lowered one by 1.05 eV (75% of those barriers' mean). Of 11 with no barrier, it gave a saddle in one. ", "Energies are electronic ones, extrapolated to no smearing, with no zero-point, thermal or entropy terms and no spin–orbit coupling. They hold for this slab and coverage, and the slab's size wasn't varied for this case.", "The usual search tries only some starts, at nearby pairs of sites, so for a dissociation it can miss a much easier route, such as an attack from another side or by a farther atom."], "doubts": ["Some of these results are doubtful; see the notes after them."], "reacting_bonds": {"mechanism_searched": "One Br–Br bond parts. The halves were drawn towards open atoms of the surface, but are free to end anywhere, or to part further.", "site_and_mechanism": "with Br drawn to Zn and Br to Zn", "bonds_to_break": ["Br61–Br62"], "pairs_that_the_search_drew_together": ["Zn49–Br61", "Zn51–Br62"]}, "outcome": "One saddle was found on the path. The lowest product found is Br (on 1 S) + Br (on 1 Zn).", "values": [{"quantity": "barrier", "definition": "The energy of the saddle less that of the path's start.", "eV": {"r²SCAN+rVV10": 0.43, "HSE06-D3(BJ)": 0.31, "rev-vdW-DF2": 0.43, "RPBE": 0.43, "ωB97M-V": 0.01}, "agreement": "The slab's 4 methods with dispersion span 0.42 eV, or 98% of r²SCAN+rVV10's value.", "zero_point_term_to_add_eV": {"r²SCAN+rVV10": -0.01}}, {"quantity": "saddle's energy from the gas", "definition": "The energy of the saddle less that of the reactants apart. It's negative where the saddle lies below the gas's level.", "eV": {"r²SCAN+rVV10": -0.44, "HSE06-D3(BJ)": -0.54, "rev-vdW-DF2": -0.37, "RPBE": 0.39, "ωB97M-V": -0.43}, "agreement": "The slab's 4 methods with dispersion agree on the sign, and span 0.17 eV, or 39% of r²SCAN+rVV10's value. RPBE, without dispersion, has the opposite sign to r²SCAN+rVV10.", "zero_point_term_to_add_eV": {"r²SCAN+rVV10": 0.0}}, {"quantity": "reverse barrier", "definition": "The energy of the saddle less that of the path's end.", "eV": {"r²SCAN+rVV10": 0.03, "HSE06-D3(BJ)": 0.04, "rev-vdW-DF2": 0.04, "RPBE": 0.03, "ωB97M-V": 0.04}, "agreement": "The slab's 4 methods with dispersion span 0.01 eV.", "zero_point_term_to_add_eV": {"r²SCAN+rVV10": 0.0}}, {"quantity": "adsorption energy, as an adduct", "definition": "The energy of the path's start less that of the reactants apart. It's negative where the gas binds, and includes the adduct's new bond (S59–Br61 at 2.40 Å). Only places near the reacting sites were searched.", "eV": {"r²SCAN+rVV10": -0.87, "HSE06-D3(BJ)": -0.85, "rev-vdW-DF2": -0.79, "RPBE": -0.04, "ωB97M-V": -0.43}, "agreement": "The slab's 4 methods with dispersion agree on the sign, and span 0.44 eV, or 51% of r²SCAN+rVV10's value. RPBE, without dispersion, has the same sign as r²SCAN+rVV10.", "zero_point_term_to_add_eV": {"r²SCAN+rVV10": 0.01}}, {"quantity": "reaction energy", "definition": "The energy of the path's end less that of the reactants apart. It's negative where the step releases energy. The product is the minimum in which this path ends, and may not be the lowest.", "eV": {"r²SCAN+rVV10": -0.47, "HSE06-D3(BJ)": -0.58, "rev-vdW-DF2": -0.4, "RPBE": 0.36, "ωB97M-V": -0.46}, "agreement": "The slab's 4 methods with dispersion agree on the sign, and span 0.18 eV, or 38% of r²SCAN+rVV10's value. RPBE, without dispersion, has the opposite sign to r²SCAN+rVV10.", "zero_point_term_to_add_eV": {"r²SCAN+rVV10": 0.0}}, {"quantity": "reaction energy to the lowest product found", "definition": "The energy of the same bond's splitting, to the lowest product of a separate search over sites and conformers, which a learned potential proposed and DFT relaxed. No path to that product was calculated. This case's series take this value. In it Br61 is bonded to Zn49; Br62 is bonded to S60.", "eV": {"r²SCAN+rVV10": -1.15, "HSE06-D3(BJ)": -1.25, "rev-vdW-DF2": -1.02, "RPBE": -0.33, "ωB97M-V": -1.13}, "agreement": "The slab's 4 methods with dispersion agree on the sign, and span 0.23 eV, or 20% of r²SCAN+rVV10's value. RPBE, without dispersion, has the same sign as r²SCAN+rVV10."}], "rate_constants": {"about": "log₁₀ of rates in s⁻¹ over one saddle at one site, by harmonic transition-state theory. Each takes its method's energies, and r²SCAN+rVV10's quantum vibrations of the atoms that the zero-point terms cover, with those under 50 cm⁻¹ raised to that. The spread is that of the methods with dispersion. It isn't the whole error, since tunnelling, other paths, anharmonic motion and the other atoms' entropy are left out. None is given where a barrier is too low for the theory, or from a molecule that the method binds by under 3kT. They haven't been checked against measurements, and aren't rates of growth or etching.", "tables": [{"of": "From the gas over the saddle. It's for a free site and an ideal gas at 1 Torr, and holds while adsorbed molecules mostly desorb again. None is given where they would mostly fill the site.", "rates": [{"celsius": 600, "log10_per_second": {"r²SCAN+rVV10": null, "HSE06-D3(BJ)": null, "rev-vdW-DF2": 4.3, "RPBE": 0.0, "ωB97M-V": null}}]}, {"of": "From the path's start over the saddle. The molecule can desorb instead, so this doesn't rank gases by how readily they react.", "rates": [{"celsius": 25, "log10_per_second": {"r²SCAN+rVV10": 5.7, "HSE06-D3(BJ)": 7.8, "rev-vdW-DF2": 5.8, "RPBE": null, "ωB97M-V": null}}, {"celsius": 250, "log10_per_second": {"r²SCAN+rVV10": 8.8, "HSE06-D3(BJ)": 10.0, "rev-vdW-DF2": 8.9, "RPBE": null, "ωB97M-V": null}}, {"celsius": 600, "log10_per_second": {"r²SCAN+rVV10": 10.5, "HSE06-D3(BJ)": 11.2, "rev-vdW-DF2": 10.5, "RPBE": null, "ωB97M-V": null}}]}, {"of": "Backwards from the path's end over the saddle.", "rates": [{"celsius": 25, "log10_per_second": {"r²SCAN+rVV10": 11.6, "HSE06-D3(BJ)": 11.5, "rev-vdW-DF2": 11.6, "RPBE": null, "ωB97M-V": 11.6}, "spread_in_decades": 0.1}, {"celsius": 250, "log10_per_second": {"r²SCAN+rVV10": 11.9, "HSE06-D3(BJ)": 11.8, "rev-vdW-DF2": 11.8, "RPBE": null, "ωB97M-V": 11.8}, "spread_in_decades": 0.1}, {"celsius": 600, "log10_per_second": {"r²SCAN+rVV10": 12.0, "HSE06-D3(BJ)": 12.0, "rev-vdW-DF2": 12.0, "RPBE": null, "ωB97M-V": 12.0}, "spread_in_decades": 0.0}]}]}, "states": {"about": "All of these are r²SCAN+rVV10's, unless a key names another method. An atom's number is its place in the cell, and a bonded neighbour is any atom within about 1.3 times the sum of the covalent radii, which at a saddle can be a mere contact. Energies count from the surface before the step, with any arriving gas far away. An imaginary wavenumber is from DFT's curvature along a direction that the optimiser's model gave, so its size is a lower limit. A slab's gap and edges are those of the whole thin slab at its k-points, surface states and underside included, so they aren't the material's own. Those points omit Γ, so they can overstate even the slab's gap, and serve only to compare states. Where a molecule has no bound empty level, its LUMO is a state of its box. The dipole is the whole cell's, and is positive where its positive end is on top.", "in_order": [{"state": "the surface before the step", "is": "a minimum", "bonded_neighbours_Å": {"Zn49": "S56 2.25, S60 2.25, S43 2.27", "Zn51": "S56 2.25, S58 2.25, S45 2.27"}, "bader_charges_e": {"Zn49": 0.93, "Zn51": 0.93}, "gap_eV": {"r²SCAN+rVV10": 3.61, "HSE06-D3(BJ)": 4.31}, "band_edges_from_the_vacuum_eV": {"r²SCAN+rVV10": {"highest_filled": -6.5, "lowest_empty": -2.9}, "HSE06-D3(BJ)": {"highest_filled": -6.94, "lowest_empty": -2.63}}, "dipole_e_Å": 0.0}, {"state": "the arriving gas", "is": "a molecule of Br₂", "lengths_Å": {"Br61–Br62": 2.29}, "bonded_neighbours_Å": {"Br61": "Br62 2.29", "Br62": "Br61 2.29"}, "bader_charges_e": {"Br61": 0.0, "Br62": 0.0}, "homo_lumo_gap_eV": {"r²SCAN+rVV10": 2.65, "HSE06-D3(BJ)": 3.71}}, {"state": "the path's start", "is": "a minimum", "energy_eV": -0.87, "lengths_Å": {"Br61–Br62": 2.6, "Zn49–Br61": 3.31, "Zn51–Br62": 4.82}, "bonded_neighbours_Å": {"Zn49": "S56 2.29, S60 2.30, S43 2.43, Br62 2.53", "Zn51": "S56 2.23, S58 2.24, S45 2.29", "Br61": "S59 2.40, Br62 2.60", "Br62": "Zn49 2.53, Br61 2.60"}, "bader_charges_e": {"Zn49": 0.98, "Zn51": 0.92, "Br61": -0.02, "Br62": -0.34, "sum over the atoms from the gas": -0.36}, "gap_eV": {"r²SCAN+rVV10": 2.52, "HSE06-D3(BJ)": 3.29}, "dipole_e_Å": -0.2, "other_bonds_since_the_reactants": "Zn49–Br62 and S59–Br61 formed"}, {"state": "the saddle", "is": "a saddle", "energy_eV": -0.44, "lengths_Å": {"Br61–Br62": 3.85, "Zn49–Br61": 3.96, "Zn51–Br62": 3.09}, "imaginary_wavenumber_per_cm": 46, "bonded_neighbours_Å": {"Zn49": "S56 2.31, S60 2.34, S43 2.46, Br62 2.42", "Zn51": "S56 2.24, S58 2.32, S45 2.36", "Br61": "S59 2.20", "Br62": "Zn49 2.42"}, "bader_charges_e": {"Zn49": 0.98, "Zn51": 0.96, "Br61": -0.03, "Br62": -0.61, "sum over the atoms from the gas": -0.64}, "gap_eV": {"r²SCAN+rVV10": 1.57, "HSE06-D3(BJ)": 2.43}, "dipole_e_Å": -0.2, "other_bonds_since_the_reactants": "S59–Br61 formed"}, {"state": "the path's end", "is": "a minimum", "energy_eV": -0.47, "lengths_Å": {"Br61–Br62": 4.16, "Zn49–Br61": 4.03, "Zn51–Br62": 2.6}, "bonded_neighbours_Å": {"Zn49": "S56 2.29, S60 2.35, S43 2.43, Br62 2.57", "Zn51": "S56 2.29, S58 2.36, S45 2.41, Br62 2.60", "Br61": "S59 2.20", "Br62": "Zn49 2.57, Zn51 2.60"}, "bader_charges_e": {"Zn49": 0.98, "Zn51": 0.98, "Br61": -0.04, "Br62": -0.59, "sum over the atoms from the gas": -0.62}, "gap_eV": {"r²SCAN+rVV10": 1.59, "HSE06-D3(BJ)": 2.44}, "dipole_e_Å": -0.09, "other_bonds_since_the_reactants": "Zn49–Br62 and S59–Br61 formed"}]}, "structures": {"about": "Positions in Å of the reacting groups and the atoms that hold them, with the vacuum along +z. The minima and saddles are r²SCAN+rVV10's. The slab is periodic in its plane, so two bonded atoms may be printed a cell apart.", "the path's start": "S43 3.79 12.01 11.97; S45 7.58 12.08 11.86; Zn49 3.81 10.46 13.83; Zn51 7.59 10.34 13.35; S56 5.74 9.21 13.85; S58 9.51 9.30 13.86; S59 1.86 14.94 13.63; S60 1.88 9.22 13.86; Br61 2.52 13.20 15.15; Br62 3.83 11.23 16.23", "the saddle": "S43 3.82 12.02 11.94; S45 7.55 12.03 11.95; Zn49 4.02 10.49 13.85; Zn51 7.38 10.38 13.61; S56 5.69 8.90 13.77; S58 9.45 9.37 13.91; S59 1.91 14.95 13.55; S60 1.96 9.37 13.94; Br61 1.92 13.55 15.24; Br62 5.31 11.74 15.47", "the path's end": "S43 3.84 12.03 11.94; S45 7.55 12.02 11.95; Zn49 4.06 10.45 13.77; Zn51 7.31 10.44 13.76; S56 5.68 8.83 13.76; S58 9.42 9.40 13.92; S59 1.92 14.95 13.55; S60 1.97 9.40 13.94; Br61 1.95 13.55 15.24; Br62 5.67 11.70 15.34"}, "notes_on_the_results": {"doubts": ["DFT also followed a path whose top lies 0.23 eV lower. It was passed over for a side reaction or for its product, so there may be an easier way."]}, "run_times": ["search for the step's paths with the learned potential PET-MAD and D3(BJ) (62 atoms): 429 s on 16 vCPUs (AMD EPYC).", "starts for a second search with the learned potential PET-MAD and D3(BJ) (62 atoms): 110 s on 8 vCPUs (AMD EPYC).", "searches for saddles and their ends with a learned potential, and not DFT (62 atoms): 42 s on one shared H100.", "single points on a second search's paths with the learned potential PET-MAD and D3(BJ) (62 atoms): 44 s on 4 vCPUs (Intel Xeon).", "r²SCAN+rVV10 relaxation, with the learned potential PET-MAD choosing the steps, 5 runs (60 to 62 atoms): 41 to 102 s each on 16 vCPUs (AMD EPYC, AMD EPYC 9755, Intel Xeon).", "r²SCAN+rVV10 single point, with a search for lower electronic states, 8 runs (60 to 62 atoms): 65 to 233 s each on 16 vCPUs (AMD EPYC, Intel Xeon, Intel Xeon 6975P-C).", "r²SCAN+rVV10 relaxation of a molecule in the DFT code, with the learned potential PET-MAD choosing the steps (2 atoms): 9 s on 8 vCPUs (AMD EPYC).", "r²SCAN+rVV10 single point of a molecule in the DFT code, with a search for lower electronic states (2 atoms): 12 s on 8 vCPUs (AMD EPYC).", "r²SCAN+rVV10 search for saddles and their ends in the DFT code, with the learned potential PET-MAD choosing the steps (62 atoms): 1,227 s on 16 vCPUs (AMD EPYC).", "rev-vdW-DF2 single point, with a search for lower electronic states, 2 runs (60 to 62 atoms): 89 to 119 s each on 16 vCPUs (AMD EPYC 9755, Intel Xeon).", "RPBE single point, with a search for lower electronic states, 2 runs (60 to 62 atoms): 39 to 75 s each on 16 vCPUs (AMD EPYC, AMD EPYC 9755).", "HSE06-D3(BJ) single point, with a search for lower electronic states (62 atoms): 15 s on one H100.", "ωB97M-V single point, with a search for lower electronic states (62 atoms): 42 s on one H100.", "rev-vdW-DF2 single point of a molecule in the DFT code, with a search for lower electronic states (2 atoms): 9 s on 8 vCPUs (AMD EPYC).", "RPBE single point of a molecule in the DFT code, with a search for lower electronic states (2 atoms): 5 s on 8 vCPUs (AMD EPYC).", "HSE06-D3(BJ) single point of a molecule in the DFT code, with a search for lower electronic states (2 atoms): 8 s on 8 vCPUs (AMD EPYC).", "ωB97M-V single point of a molecule in the DFT code, with a search for lower electronic states (2 atoms): 19 s on 8 vCPUs (AMD EPYC).", "HSE06-D3(BJ) single point, with a search for lower electronic states (60 atoms): 361 s on 16 vCPUs (AMD EPYC).", "ωB97M-V single point, with a search for lower electronic states (60 atoms): 2,052 s on 16 vCPUs (Intel Xeon).", "rev-vdW-DF2 single points on 3 structures in the DFT code, with a search for lower electronic states (62 atoms): 162 s on 16 vCPUs (AMD EPYC).", "RPBE single points on 3 structures in the DFT code, with a search for lower electronic states (62 atoms): 335 s on 16 vCPUs (Intel Xeon).", "HSE06-D3(BJ) single points on 3 structures in the DFT code, with a search for lower electronic states (62 atoms): 1,381 s on 16 vCPUs (AMD EPYC).", "ωB97M-V single points on 3 structures in the DFT code, with a search for lower electronic states (62 atoms): 4,590 s on 16 vCPUs (AMD EPYC).", "r²SCAN+rVV10 force constants by finite differences in the DFT code, 4 runs (60 to 62 atoms): 913 to 1,612 s each on 16 vCPUs (AMD EPYC 9755, Intel Xeon Platinum 8488C).", "r²SCAN+rVV10 force constants by finite differences in the DFT code (2 atoms): 21 s on 8 vCPUs (AMD EPYC)."]}